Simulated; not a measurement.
{"formula": "Ba2Sc2O5", "space_group": "C2/c", "property": "band gap", "method": {"name": "HSE06, without phonons or spin–orbit coupling, but for the values that name the coupling", "program": "dft", "known_error": "In our tests on crystals other than halides to which it gave 4 to 6 eV, HSE06 missed 14 measured band gaps by 0.4 eV on average, nearly always too narrow, and 28 edges of absorption by as much, either way."}, "notes": ["HSE06's band edges were sought on its k-mesh, at points where the ground state's bands lie at or near their edges, and where its own levels pointed to a narrower gap. So a place that symmetry doesn't fix is usually taken from those bands, and is only rough.", "Coordinates of k are in the reciprocal axes of the conventional cell."], "caution": "The crystal's structure or ground state is in some doubt; see the notes after the results.", "values": {"band_gap_eV": 4.74, "gap_type": "indirect", "valence_top_at": "near k = (0, 0.67, 0)", "conduction_bottom_at": "Γ", "least_direct_gap_eV": 4.79, "least_direct_gap_at": "Γ", "band_gap_with_spin_orbit_eV": 4.74}, "structure": {"cell": {"a": 9.441, "b": 8.231, "c": 8.165, "beta": 91.52}, "sites": [["Ba", "8f", 0.2419, 0.4498, 0.3106], ["Sc", "8f", 0.0325, 0.2365, 0.0173], ["O", "4a", 0, 0, 0], ["O", "4c", 0.25, 0.25, 0], ["O", "4e", 0, 0.2841, 0.25], ["O", "8f", 0.1217, 0.3466, 0.5947]], "relaxed_in": "r²SCAN", "starting_structure": "a calculated one from the Materials Project"}, "ground_state": {"method": "r²SCAN", "program": "dft", "energy_above_hull_meV_per_atom": 145, "band_gap_eV": 3.85, "magnetic_order": "none"}, "notes_on_the_results": {"notes": ["Spin–orbit coupling doesn't change the gap in r²SCAN on this structure, and so is taken not to change HSE06's.", "The remaining notes are on the crystal's structure and ground state.", "Another structure of this formula, one from the Materials Project in space group Pbam, lies 127 meV per atom below the crystal."]}, "run_times": {"this_property": ["HSE06 single point with band energies (18 atoms, 18 k-points, bands at 4 k-points): 21 s on 16 vCPUs (AMD EPYC).", "r²SCAN+SOC single point with band energies (18 atoms, 32 k-points, with a search for the band edges over many further k-points): 24 s on 16 vCPUs (AMD EPYC).", "Together these used 12 vCPU-minutes.", "Of these, the runs added for a study of the band edges with spin–orbit coupling (methods run: r²SCAN+SOC) used 6.4 vCPU-minutes.", "A calculation may also rest on runs that weren't added for it."]}}